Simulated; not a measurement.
{"series": "A free film of monoclinic (P2₁/c) HfO2 with (010) faces, 6 layers of cations thick, at its crystal's own lattice, with n × (NH3 taken up) on each face of the cell", "what_changes": "the number n", "about": "These values are gathered from the members' own records, and the series may have further members that aren't given here. A pair of members is compared in the methods that have both. The methods disagree on it if two put it in opposite orders, each by more than any stated margin, and it's otherwise too close to tell if one is within that margin. Signs are counted likewise. A percentage is null where the mean size is within the margin. Agreement between methods doesn't show that they're right.", "quantities": [{"quantity": "the mean surface energy of its two faces, against free NH3 at 0 K, in J/m²", "methods_and_checks": ["Single points, in VASP unless another code is named, on r²SCAN+rVV10 structures that the learned potential PET-MAD searched, at 0 K with static nuclei. One-shot HSE06 is HSE06's energy and levels on r²SCAN+rVV10's orbitals, without self-consistency. r²SCAN+rVV10's adsorption energies of water, with no vibrations, against 10 heats measured on oxides' powders: 39% off on average (our mark is 25%), and 10 are too large in size; the changes between them are 59% off (mark 50%), and 26 of 33 go the right way. This missed our marks. r²SCAN+rVV10's adsorption energies of water and ammonia, with no vibrations, against 6 from thermal desorption off single faces of TiO2 and MgO: 24% off on average (our mark is 25%), and 5 are too large in size; the changes between them are 40% off (mark 50%), and 6 of 6 go the right way. This met our marks. r²SCAN+rVV10's surface energies with water, against 7 measured on powders: 62% off on average (our mark is 25%), and 0 are too large in size; the changes between them are 92% off (mark 50%), and 13 of 17 go the right way. This missed our marks. A search with twice the effort, from another seed, found a lower form, by over 0.02 J/m², in 3 of 34 films with an ending or moved ions that keep their phase. The largest gain was 0.09 J/m², or 8% of their mean surface energy. The records give the forms so found, but a film with no such start may have missed as much."], "members": [{"member": "n = 1", "r²SCAN+rVV10": 1.131, "r²SCAN": 1.01, "PBEsol": 0.898, "LDA": 0.9, "one-shot HSE06": 0.99, "HSE06": 0.985}, {"member": "n = 2", "r²SCAN+rVV10": 0.741, "r²SCAN": 0.729, "PBEsol": 0.607, "LDA": 0.34, "one-shot HSE06": 0.808, "HSE06": 0.802}], "agreement": {"margin": 0.02, "all methods": {"on_each_member's_sign": {"agree": 2, "disagree": 0}, "on_each_pair's_order": {"agree": 1, "disagree": 0}}, "r²SCAN against r²SCAN+rVV10": {"on_each_member's_sign": {"agree": 2, "disagree": 0}, "on_each_pair's_order": {"agree": 1, "disagree": 0}, "mean_difference": -0.0665, "mean_absolute_difference_as_percent_of_the_mean_size": 7.1, "mean_absolute_difference_in_changes_between_members_as_percent_of_their_mean_size": 27.9}, "PBEsol against r²SCAN+rVV10": {"on_each_member's_sign": {"agree": 2, "disagree": 0}, "on_each_pair's_order": {"agree": 1, "disagree": 0}, "mean_difference": -0.183, "mean_absolute_difference_as_percent_of_the_mean_size": 19.6, "mean_absolute_difference_in_changes_between_members_as_percent_of_their_mean_size": 25.4}, "LDA against r²SCAN+rVV10": {"on_each_member's_sign": {"agree": 2, "disagree": 0}, "on_each_pair's_order": {"agree": 1, "disagree": 0}, "mean_difference": -0.316, "mean_absolute_difference_as_percent_of_the_mean_size": 33.8, "mean_absolute_difference_in_changes_between_members_as_percent_of_their_mean_size": 43.6}, "one-shot HSE06 against r²SCAN+rVV10": {"on_each_member's_sign": {"agree": 2, "disagree": 0}, "on_each_pair's_order": {"agree": 1, "disagree": 0}, "mean_difference": -0.037, "mean_absolute_difference_as_percent_of_the_mean_size": 11.1, "mean_absolute_difference_in_changes_between_members_as_percent_of_their_mean_size": 53.3}, "HSE06 against r²SCAN+rVV10": {"on_each_member's_sign": {"agree": 2, "disagree": 0}, "on_each_pair's_order": {"agree": 1, "disagree": 0}, "mean_difference": -0.0425, "mean_absolute_difference_as_percent_of_the_mean_size": 11.1, "mean_absolute_difference_in_changes_between_members_as_percent_of_their_mean_size": 53.1}}}, {"quantity": "the film's energy over the compound's usual crystal, against free NH3 at 0 K, in meV per cation", "methods_and_checks": ["Single points, in VASP unless another code is named, on r²SCAN+rVV10 structures that the learned potential PET-MAD searched, at 0 K with static nuclei. One-shot HSE06 is HSE06's energy and levels on r²SCAN+rVV10's orbitals, without self-consistency. r²SCAN+rVV10's adsorption energies of water, with no vibrations, against 10 heats measured on oxides' powders: 39% off on average (our mark is 25%), and 10 are too large in size; the changes between them are 59% off (mark 50%), and 26 of 33 go the right way. This missed our marks. r²SCAN+rVV10's adsorption energies of water and ammonia, with no vibrations, against 6 from thermal desorption off single faces of TiO2 and MgO: 24% off on average (our mark is 25%), and 5 are too large in size; the changes between them are 40% off (mark 50%), and 6 of 6 go the right way. This met our marks. r²SCAN+rVV10's surface energies with water, against 7 measured on powders: 62% off on average (our mark is 25%), and 0 are too large in size; the changes between them are 92% off (mark 50%), and 13 of 17 go the right way. This missed our marks. A search with twice the effort, from another seed, found a lower form, by over 0.02 J/m², in 3 of 34 films with an ending or moved ions that keep their phase. The largest gain was 0.09 J/m², or 8% of their mean surface energy. The records give the forms so found, but a film with no such start may have missed as much."], "members": [{"member": "n = 1", "r²SCAN+rVV10": 310.0, "r²SCAN": 276.9, "PBEsol": 246.2, "LDA": 246.7, "one-shot HSE06": 271.4, "HSE06": 269.9}, {"member": "n = 2", "r²SCAN+rVV10": 203.1, "r²SCAN": 199.9, "PBEsol": 166.5, "LDA": 93.1, "one-shot HSE06": 221.6, "HSE06": 219.7}], "agreement": {"margin": 3.0, "all methods": {"on_each_member's_sign": {"agree": 2, "disagree": 0}, "on_each_pair's_order": {"agree": 1, "disagree": 0}}, "r²SCAN against r²SCAN+rVV10": {"on_each_member's_sign": {"agree": 2, "disagree": 0}, "on_each_pair's_order": {"agree": 1, "disagree": 0}, "mean_difference": -18.2, "mean_absolute_difference_as_percent_of_the_mean_size": 7.1, "mean_absolute_difference_in_changes_between_members_as_percent_of_their_mean_size": 28.0}, "PBEsol against r²SCAN+rVV10": {"on_each_member's_sign": {"agree": 2, "disagree": 0}, "on_each_pair's_order": {"agree": 1, "disagree": 0}, "mean_difference": -50.2, "mean_absolute_difference_as_percent_of_the_mean_size": 19.6, "mean_absolute_difference_in_changes_between_members_as_percent_of_their_mean_size": 25.4}, "LDA against r²SCAN+rVV10": {"on_each_member's_sign": {"agree": 2, "disagree": 0}, "on_each_pair's_order": {"agree": 1, "disagree": 0}, "mean_difference": -86.7, "mean_absolute_difference_as_percent_of_the_mean_size": 33.8, "mean_absolute_difference_in_changes_between_members_as_percent_of_their_mean_size": 43.7}, "one-shot HSE06 against r²SCAN+rVV10": {"on_each_member's_sign": {"agree": 2, "disagree": 0}, "on_each_pair's_order": {"agree": 1, "disagree": 0}, "mean_difference": -10.1, "mean_absolute_difference_as_percent_of_the_mean_size": 11.1, "mean_absolute_difference_in_changes_between_members_as_percent_of_their_mean_size": 53.4}, "HSE06 against r²SCAN+rVV10": {"on_each_member's_sign": {"agree": 2, "disagree": 0}, "on_each_pair's_order": {"agree": 1, "disagree": 0}, "mean_difference": -11.8, "mean_absolute_difference_as_percent_of_the_mean_size": 11.1, "mean_absolute_difference_in_changes_between_members_as_percent_of_their_mean_size": 53.0}}}, {"quantity": "the film's gap, in eV", "methods_and_checks": ["Single points, in VASP unless another code is named, on r²SCAN+rVV10 structures that the learned potential PET-MAD searched, at 0 K with static nuclei. One-shot HSE06 is HSE06's energy and levels on r²SCAN+rVV10's orbitals, without self-consistency. The crystals' ionisation energies in HSE06, one-shot or self-consistent, against 9 from photoemission on oxides and GaN: 7% off on average (our mark is 10%), and 3 are too large in size; the changes between them are 71% off (mark 50%), and 24 of 27 go the right way. This missed our marks. A search with twice the effort, from another seed, found a lower form, by over 0.02 J/m², in 3 of 34 films with an ending or moved ions that keep their phase. The largest gain was 0.09 J/m², or 8% of their mean surface energy. The records give the forms so found, but a film with no such start may have missed as much. With hydrogen on the faces, the levels depend on which of several nearly tied arrangements is lowest. In 33 of our first 94 watered films with several forms, those within 0.1 eV of each other differed by over 0.5 eV in the vacuum's step, and by up to 1.9 eV, or 30% of an ionisation energy. One-shot gaps are wider than self-consistent ones by 10% in TiO2, 32% in CeO2, and within 5% of them in our other compounds that had both."], "members": [{"member": "n = 1", "r²SCAN+rVV10": 4.42, "one-shot HSE06": 5.66, "HSE06": 5.58}, {"member": "n = 2", "r²SCAN+rVV10": 3.98, "one-shot HSE06": 4.68, "HSE06": 4.58}], "agreement": {"margin": 0.05, "all methods": {"on_each_member's_sign": {"agree": 2, "disagree": 0}, "on_each_pair's_order": {"agree": 1, "disagree": 0}}, "one-shot HSE06 against r²SCAN+rVV10": {"on_each_member's_sign": {"agree": 2, "disagree": 0}, "on_each_pair's_order": {"agree": 1, "disagree": 0}, "mean_difference": 0.97, "mean_absolute_difference_as_percent_of_the_mean_size": 23.1, "mean_absolute_difference_in_changes_between_members_as_percent_of_their_mean_size": 122.7}, "HSE06 against r²SCAN+rVV10": {"on_each_member's_sign": {"agree": 2, "disagree": 0}, "on_each_pair's_order": {"agree": 1, "disagree": 0}, "mean_difference": 0.88, "mean_absolute_difference_as_percent_of_the_mean_size": 21.0, "mean_absolute_difference_in_changes_between_members_as_percent_of_their_mean_size": 127.3}}}, {"quantity": "the crystal's ionisation energy through the film's faces, as their mean, in eV", "methods_and_checks": ["Single points, in VASP unless another code is named, on r²SCAN+rVV10 structures that the learned potential PET-MAD searched, at 0 K with static nuclei. One-shot HSE06 is HSE06's energy and levels on r²SCAN+rVV10's orbitals, without self-consistency. The crystals' ionisation energies in HSE06, one-shot or self-consistent, against 9 from photoemission on oxides and GaN: 7% off on average (our mark is 10%), and 3 are too large in size; the changes between them are 71% off (mark 50%), and 24 of 27 go the right way. This missed our marks. A search with twice the effort, from another seed, found a lower form, by over 0.02 J/m², in 3 of 34 films with an ending or moved ions that keep their phase. The largest gain was 0.09 J/m², or 8% of their mean surface energy. The records give the forms so found, but a film with no such start may have missed as much. With hydrogen on the faces, the levels depend on which of several nearly tied arrangements is lowest. In 33 of our first 94 watered films with several forms, those within 0.1 eV of each other differed by over 0.5 eV in the vacuum's step, and by up to 1.9 eV, or 30% of an ionisation energy. One-shot gaps are wider than self-consistent ones by 10% in TiO2, 32% in CeO2, and within 5% of them in our other compounds that had both."], "members": [{"member": "n = 1", "r²SCAN+rVV10": 5.74, "one-shot HSE06": 6.47, "HSE06": 6.45}, {"member": "n = 2", "r²SCAN+rVV10": 4.72, "one-shot HSE06": 5.45, "HSE06": 5.37}], "agreement": {"margin": 0.05, "all methods": {"on_each_member's_sign": {"agree": 2, "disagree": 0}, "on_each_pair's_order": {"agree": 1, "disagree": 0}}, "one-shot HSE06 against r²SCAN+rVV10": {"on_each_member's_sign": {"agree": 2, "disagree": 0}, "on_each_pair's_order": {"agree": 1, "disagree": 0}, "mean_difference": 0.73, "mean_absolute_difference_as_percent_of_the_mean_size": 14.0, "mean_absolute_difference_in_changes_between_members_as_percent_of_their_mean_size": 0.0}, "HSE06 against r²SCAN+rVV10": {"on_each_member's_sign": {"agree": 2, "disagree": 0}, "on_each_pair's_order": {"agree": 1, "disagree": 0}, "mean_difference": 0.68, "mean_absolute_difference_as_percent_of_the_mean_size": 13.0, "mean_absolute_difference_in_changes_between_members_as_percent_of_their_mean_size": 5.9}}}, {"quantity": "the energy of the change from the bare film, against free NH3 at 0 K, in eV for each (NH3 taken up)", "methods_and_checks": ["Single points, in VASP unless another code is named, on r²SCAN+rVV10 structures that the learned potential PET-MAD searched, at 0 K with static nuclei. One-shot HSE06 is HSE06's energy and levels on r²SCAN+rVV10's orbitals, without self-consistency. r²SCAN+rVV10's adsorption energies of water, with no vibrations, against 10 heats measured on oxides' powders: 39% off on average (our mark is 25%), and 10 are too large in size; the changes between them are 59% off (mark 50%), and 26 of 33 go the right way. This missed our marks. r²SCAN+rVV10's adsorption energies of water and ammonia, with no vibrations, against 6 from thermal desorption off single faces of TiO2 and MgO: 24% off on average (our mark is 25%), and 5 are too large in size; the changes between them are 40% off (mark 50%), and 6 of 6 go the right way. This met our marks. r²SCAN+rVV10's surface energies with water, against 7 measured on powders: 62% off on average (our mark is 25%), and 0 are too large in size; the changes between them are 92% off (mark 50%), and 13 of 17 go the right way. This missed our marks. A search with twice the effort, from another seed, found a lower form, by over 0.02 J/m², in 3 of 34 films with an ending or moved ions that keep their phase. The largest gain was 0.09 J/m², or 8% of their mean surface energy. The records give the forms so found, but a film with no such start may have missed as much."], "members": [{"member": "n = 1", "r²SCAN+rVV10": -1.093, "r²SCAN": -0.91, "PBEsol": -0.954, "LDA": -1.37, "one-shot HSE06": -0.728, "HSE06": -0.734}, {"member": "n = 2", "r²SCAN+rVV10": -0.867, "r²SCAN": -0.686, "PBEsol": -0.716, "LDA": -1.145, "one-shot HSE06": -0.513, "HSE06": -0.518}], "agreement": {"margin": 0.03, "all methods": {"on_each_member's_sign": {"agree": 2, "disagree": 0}, "on_each_pair's_order": {"agree": 1, "disagree": 0}}, "r²SCAN against r²SCAN+rVV10": {"on_each_member's_sign": {"agree": 2, "disagree": 0}, "on_each_pair's_order": {"agree": 1, "disagree": 0}, "mean_difference": 0.182, "mean_absolute_difference_as_percent_of_the_mean_size": 18.6, "mean_absolute_difference_in_changes_between_members_as_percent_of_their_mean_size": 0.9}, "PBEsol against r²SCAN+rVV10": {"on_each_member's_sign": {"agree": 2, "disagree": 0}, "on_each_pair's_order": {"agree": 1, "disagree": 0}, "mean_difference": 0.145, "mean_absolute_difference_as_percent_of_the_mean_size": 14.8, "mean_absolute_difference_in_changes_between_members_as_percent_of_their_mean_size": 5.3}, "LDA against r²SCAN+rVV10": {"on_each_member's_sign": {"agree": 2, "disagree": 0}, "on_each_pair's_order": {"agree": 1, "disagree": 0}, "mean_difference": -0.278, "mean_absolute_difference_as_percent_of_the_mean_size": 28.3, "mean_absolute_difference_in_changes_between_members_as_percent_of_their_mean_size": 0.4}, "one-shot HSE06 against r²SCAN+rVV10": {"on_each_member's_sign": {"agree": 2, "disagree": 0}, "on_each_pair's_order": {"agree": 1, "disagree": 0}, "mean_difference": 0.359, "mean_absolute_difference_as_percent_of_the_mean_size": 36.7, "mean_absolute_difference_in_changes_between_members_as_percent_of_their_mean_size": 4.9}, "HSE06 against r²SCAN+rVV10": {"on_each_member's_sign": {"agree": 2, "disagree": 0}, "on_each_pair's_order": {"agree": 1, "disagree": 0}, "mean_difference": 0.354, "mean_absolute_difference_as_percent_of_the_mean_size": 36.1, "mean_absolute_difference_in_changes_between_members_as_percent_of_their_mean_size": 4.4}}}, {"quantity": "the mean surface stress, in N/m", "methods_and_checks": ["Single points, in VASP unless another code is named, on r²SCAN+rVV10 structures that the learned potential PET-MAD searched, at 0 K with static nuclei. One-shot HSE06 is HSE06's energy and levels on r²SCAN+rVV10's orbitals, without self-consistency. It hasn't been checked against measurements. A search with twice the effort, from another seed, found a lower form, by over 0.02 J/m², in 3 of 34 films with an ending or moved ions that keep their phase. The largest gain was 0.09 J/m², or 8% of their mean surface energy. The records give the forms so found, but a film with no such start may have missed as much."], "members": [{"member": "n = 1", "r²SCAN+rVV10": 1.98}, {"member": "n = 2", "r²SCAN+rVV10": -0.64}]}]}